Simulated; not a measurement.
{"formula": "Rb2KOsO4", "space_group": "I4/mmm", "property": "Mössbauer parameters", "of": {"nucleus": "189Os"}, "method": {"name": "r²SCAN", "program": "dft", "known_error": "These runs use the DFT code's usual PAW data, as the ground state did."}, "notes": ["The parameters are for atoms at rest. Velocities are for the γ ray of 36.2 keV. The coupling is eQVzz, for the ground level's tabulated quadrupole moment Q of +860 mb (Stone, IAEA, INDC(NDS)-0833, 2021).", "The hyperfine field rests on the calculated magnetic order, leaves out its orbital and dipolar parts, which can be as large, and isn't given as a value. It has hardly been tested at this nucleus, and may be several times off.", "The isomer shift is against a source of ¹⁸⁹Ir, from the density at the nucleus by a straight line that is fitted to the measured shifts of 5 sites. So few sites, none of them in an alloy, make the known error itself unsure, and three of them are complex ions, which we calculated in salts of our own choice. We haven't compared this nucleus's calculated couplings with measured ones.", "Spin–orbit coupling is left out, which can move the gradients at and beside Os. In our tests it moved some heavy elements' by next to nothing, and Bi's in Bi₂Se₃ by over half.", "The gradients are those of the magnetic state, whose order, uneven filling of the orbitals or slight distortion can give a site a gradient or an asymmetry that the structure's symmetry forbids.", "The gradient at Os depends on how its open d shell is filled, which spin–orbit coupling, left out here, can change. In our tests on four salts of Fe with nearly degenerate d orbitals, the splittings were mostly 1.6 to 3 times too large.", "The remaining notes are on the crystal's structure and ground state.", "The magnetic orders were compared without spin–orbit coupling, which is strong on Os, and can change which is lowest.", "r²SCAN can choose the wrong magnetic order, or give one to a crystal that really has none."], "caution": "The crystal's structure or ground state is in some doubt; see the notes after the results.", "structure": {"cell": {"a": 6.399, "c": 7.545}, "sites": [["Rb", "4d", 0, 0.5, 0.25], ["K", "2a", 0, 0, 0], ["Os", "2b", 0, 0, 0.5], ["O", "8h", 0.2969, 0.2969, 0]], "relaxed_in": "r²SCAN", "starting_structure": "a calculated one, made by putting other elements into a structure from the Materials Project or the Crystallography Open Database and relaxing it with the learned potential PET-OMat"}, "values": {"sites": {"Os": {"isomer_shift_mm_per_s": -3.08, "quadrupole_coupling_mm_per_s": 45.85, "Vzz_1e21_V_per_m2": 64.4, "asymmetry": 0.41, "Vzz_axis": "along c", "contact_hyperfine_field_T": null}}}, "ground_state": {"method": "r²SCAN", "program": "dft", "energy_above_hull_meV_per_atom": 0, "magnetic_order": "antiferromagnetic", "kind_of_order_is_decided_in_this_method": false}, "notes_on_the_results": {"notes": ["At Os the calculation gives a contact hyperfine field of size 9.5 T.", "By Löwdin's projections in the DFT code, Os's d orbitals hold 5.89 electrons, and dxy + dx²−y² − (dxz + dyz)/2 − dz² is −0.96, with z along the axis of Vzz. These counts move charge from anions to cations, so they compare only between sites with like neighbours, and to about 0.03 electron. A positive imbalance makes Vzz more positive, but uneven p orbitals, which aren't counted, often outweigh it.", "The remaining notes are on the crystal's structure and ground state.", "The magnetic order is undecided, since the lowest states are too close to rank with confidence.", "The gap depends on the order: in r²SCAN and on the same k-points, another state, with a net moment of 1.0 μB per formula unit, has a gap that is 0.10 eV narrower.", "A distortion to a lower symmetry strains the crystal by up to 0.7% and shifts atoms by up to 0.03 Å, which is averaged out in the structure that is given.", "Without a U, the gap in r²SCAN of a compound with moments on an open d shell can be several times too narrow."]}, "run_times": {"this_property": ["r²SCAN single point with electric field gradients (16 atoms, 144 k-points, spin-polarised): 38 s on 4 vCPUs (Intel Xeon).", "r²SCAN single point (16 atoms, 144 k-points, spin-polarised): 34 s on 16 vCPUs (Intel Xeon).", "Together these used 12 vCPU-minutes."]}}